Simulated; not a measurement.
{"series": "Guests making the same hops into vacancies of amorphous Ta₅₀N₃₂O₁₈, in which only the guest changes", "guest": "Pt", "host": "amorphous Ta₅₀N₃₂O₁₈", "what": "One Pt atom on a site of Ta, hopping into a vacancy of that site's element beside it. A real glass needn't diffuse by vacancies, which can close up, above all when it's warm.", "method": "Plane-wave PAW DFT in our DFT code, in neutral cells at the host's own lattice, with a Gaussian smearing of 0.1 eV and no vibrational terms. r²SCAN relaxed the atoms to about 0.025 eV/Å, and ran climbing-image elastic bands to 0.06, at the one k-point (¼, ¼, ¼) and without the program's default test that a top has only one unstable direction. Its energies are single points with a search for lower electronic states, on a shifted 2×2×2 mesh, with a smooth cutoff centred on 570 eV, and are extrapolated to no smearing. PBEsol and RPBE have the same structures, scaled to the host's volume in that functional, with no relaxation or search of their own, so a very low barrier can come out negative. They start from r²SCAN's state, or for a foreign guest from V to Ni afresh, with a moment on it.", "search": "The learned potential PET-MAD-S 1.6 tried 24 random vacancies, each with up to three of its nearest like atoms. 22 stayed open at both ends of a hop with a barrier, and each took its easiest such hop. r²SCAN ran 12 of them for the host's own atom, and these are among those that it confirmed. So they aren't a fair sample of all its sites, and probably favour that atom over a guest. A guest starts from that atom's band. The potential also relaxed three bowed paths for it, and r²SCAN ran the lowest that went another way, if that was about as low. Other neighbours' hops, and the vacancy's way back round the guest, weren't tried.", "definitions": "The substitution energy is that of exchanging a host atom for the guest, with both elements as reservoirs. It and the binding count from any lower state to which the host relaxed once its atom was put back (host_settled_by_eV). A vacancy's formation energy is against its own element too. The binding is positive where the guest makes the vacancy cheaper to form. The barrier is the path's top over its start. The activation over the host's own atom is the guest's barrier, less that atom's on the same hop and less the binding. An element's reference is its crystal, relaxed in each functional: face-centred cubic Pt; body-centred cubic Ta. A rate is (kT/h) exp(−barrier/kT), with that prefactor assumed, for a guest that is already at the start. It ignores the hop back, and so is no rate of diffusion. Neighbours lie within 0.45 Å of the sum of the two covalent radii. Charges and volumes are Bader's, and are null where the program warned of unstable basins at or beside the guest, and for Be, whose charges proved erratic. Moments are Hirshfeld's, and in a host that is otherwise no magnet a small one on the cell alone may be an artefact. atoms_near lists those within 3.6 Å of the guest, by their x, y and z from it in Å. band is at the one k-point, and gives each image's distance of the guest from its start in Å, and its energy in eV. Of the other bands, an unfinished one was usually stopped as too high, so its top is no saddle, and one to no well ends under 0.05 eV below its top. band's_warnings are the program's own codes. estimated_change_at_a_relaxed_volume_eV comes from the pressures and the bulk modulus, and isn't included in any value.", "lab_check": "This sort of host hasn't been checked. In metallic glasses, changes between guests in the main method's mean activation over the host's own atom missed those in measured activation energies of diffusion by 105% of their size.", "known_errors": "Sites differ, and one guest's barriers in one host scatter by a median 60% of their mean. A missed path leaves a barrier too high. Twice as many bowed paths from another seed moved 48 barriers by a mean of 0.000 eV (0.0% of their mean size). Going from the one k-point to the mesh moved 1309 barriers of voids and vacancies by a mean of 0.05 eV (5% of their mean size), and a 3×3×3 mesh then moved 16 voids' barriers by a mean of 0.02 eV (1% of their mean size). VASP's r²SCAN, on the same structures, differed from 23 barriers by a mean of 0.005 eV (0.5% of their mean size). The test of a top's order left 13 voids' barriers unchanged, 12 of them in metallic glasses. Three more, in trial cells of nitrides, gave no comparison, as the repeat found a lower start. No larger cell was tried.", "the_host": {"cells": "3 periodic cells with no surface, chosen from four or five for a low energy and no strong Bragg peak, though so small a cell can be partly ordered or demixed. Learned potentials quenched them from the melt (NEP89, under 1 GPa, at about 100 and 600 K/ps; PET-MAD-S 1.6 at about 300 K/ps), with springs to keep hot anions from pairing. The learned PET-MAD-S 1.6 annealed each briefly and kept whichever of 410 or more local disturbances, swaps of unlike atoms among them, lowered it, and r²SCAN relaxed it to about zero stress. Such a glass can still settle further, and a deposited film can be more porous, less pure or crystalline.", "atoms_in_a_cell": {"N": 36, "O": 20, "Ta": 56}, "in_r²SCAN_without_spin": {"density_g_cm3": 13.16, "one_cell's_rough_bulk_modulus_GPa": 230, "states_at_the_Fermi_level_per_eV_and_atom": 0.28, "mean_Bader_charges_e": {"N": -1.71, "O": -1.29, "Ta": 1.56}}}, "over_the_hops": {"on_Ta_sites": {"substitution_energy_eV": {"count": 4, "mean": {"r²SCAN": 0.98, "PBEsol": 1.08, "RPBE": 0.85}, "r²SCAN's_range": [-0.35, 2.33], "r²SCAN's_standard_error": 0.57, "methods'_agreement_beyond_0.05_eV": {"on_each_member's_sign": {"agree": 4, "disagree": 0}, "on_each_pair's_order": {"agree": 6, "disagree": 0}}}, "binding_to_the_vacancy_eV": {"count": 2, "mean": {"r²SCAN": 0.0, "PBEsol": -0.2, "RPBE": -0.04}, "r²SCAN's_range": [-0.55, 0.55], "r²SCAN's_standard_error": 0.55, "methods'_agreement_beyond_0.05_eV": {"on_each_member's_sign": {"agree": 2, "disagree": 0}, "on_each_pair's_order": {"agree": 1, "disagree": 0}}}, "barrier_eV": {"count": 3, "mean": {"PBEsol": 2.86, "RPBE": 2.75}, "r²SCAN's_range": [3.7], "r²SCAN's_standard_error": 0.6, "methods'_agreement_beyond_0.05_eV": {"on_each_member's_sign": {"agree": 3, "disagree": 0}, "on_each_pair's_order": {"agree": 2, "disagree": 0, "too_close_to_tell": 1}}}, "activation_over_the_host's_own_atom_eV": {"count": 2, "mean": {"PBEsol": 0.84, "RPBE": 0.66}, "r²SCAN's_standard_error": 0.11, "methods'_agreement_beyond_0.05_eV": {"on_each_member's_sign": {"agree": 2, "disagree": 0}, "on_each_pair's_order": {"agree": 1, "disagree": 0}}}}}, "hops": [{"hop": 1, "cell": 1, "between_sites_of": "Ta", "barrier_eV": {"PBEsol": 3.3, "RPBE": 2.98}, "end_over_start_eV": {"r²SCAN": 3.21, "PBEsol": 2.94, "RPBE": 3.06}, "substitution_energy_eV": {"r²SCAN": 2.33, "PBEsol": 2.21, "RPBE": 2.12}, "binding_to_the_vacancy_eV": {"r²SCAN": 0.55, "PBEsol": 0.07, "RPBE": 0.47}, "activation_over_the_host's_own_atom_eV": {"PBEsol": 1.1, "RPBE": 0.71}, "barrier_of_the_host's_own_atom_eV": {"r²SCAN": 2.1, "PBEsol": 2.14, "RPBE": 1.8}, "vacancy's_formation_energy_with_no_guest_eV": {"r²SCAN": 0.29, "PBEsol": 0.33, "RPBE": -0.15}, "log10_of_the_hop's_rate_per_s": {"100 °C": {"r²SCAN": -34.0, "PBEsol": -31.7, "RPBE": -27.4, "spread": 6.6}, "400 °C": {"r²SCAN": -12.9, "PBEsol": -11.6, "RPBE": -9.2, "spread": 3.7}}, "in_r²SCAN": {"with_no_vacancy": {"distance_from_the_site_Å": 0.4, "neighbours": {"N": {"count": 2, "shortest_Å": 1.96, "mean_Å": 2.08}, "Ta": {"count": 9, "shortest_Å": 2.74, "mean_Å": 3.08}}, "charge_e": -0.19, "volume_Å³": 17.6, "moment_μB": 0.0}, "at_the_start": {"neighbours": {"N": {"count": 2, "shortest_Å": 1.97, "mean_Å": 2.03}, "Ta": {"count": 8, "shortest_Å": 2.49, "mean_Å": 3.1}}, "charge_e": -0.1, "volume_Å³": 18.6, "moment_μB": 0.0, "atoms_near": "N -1.22 1.55 -0.09; N 1.52 -1.36 -0.40; Ta 1.12 0.18 -2.22; N -1.35 -2.26 0.46; Ta -1.75 -1.25 -1.61; N 0.50 -1.09 2.47; O 1.15 2.11 -1.75; Ta 0.32 -3.03 -0.66; O 1.64 2.46 1.00; Ta 1.65 0.78 2.60; Ta -0.52 2.95 1.24; Ta -0.85 2.55 -1.87; N -0.33 1.53 2.88; O 3.05 0.27 1.24; Ta 2.44 -1.93 1.34; N -3.31 -0.03 -0.74; Ta -3.02 -1.23 1.05"}, "at_the_top": {"neighbours": {"O": {"count": 4, "shortest_Å": 2.02, "mean_Å": 2.17}, "Ta": {"count": 4, "shortest_Å": 2.68, "mean_Å": 3.03}}, "charge_e": 0.5, "volume_Å³": 17.7, "moment_μB": 0.3, "cell's_moment_μB": 0.5, "moment's_size_in_each_method_μB": {"r²SCAN": 0.3, "PBEsol": 0.0, "RPBE": 0.0}, "atoms_near": "O -1.14 0.66 -1.54; O 1.13 -0.86 1.52; O -0.40 1.17 1.74; O 1.10 -1.16 -1.87; N -0.36 -2.56 -0.16; O 1.67 1.83 -1.03; Ta -1.19 -1.39 -1.96; Ta -0.04 2.85 -0.66; Ta -0.30 -0.47 3.08; N -3.22 0.09 0.31; Ta -2.52 1.61 1.60; O 3.36 0.47 0.51; N -2.02 2.87 -0.16; Ta -3.00 1.39 -1.18; Ta 0.35 -3.13 1.65"}, "moving_most_across_the_top": "the guest", "at_the_end": {"neighbours": {"O": {"count": 4, "shortest_Å": 1.97, "mean_Å": 2.03}, "Ta": {"count": 4, "shortest_Å": 2.69, "mean_Å": 3.06}}, "charge_e": 0.84, "volume_Å³": 15.8, "moment_μB": 0.0}, "jump_Å": 2.64, "neighbours_left_behind": 8, "other_atoms_that_moved_over_1_Å": [], "band": [[0.0, 0.0], [0.1, 0.19], [0.6, 1.48], [1.5, 2.78], [2.1, 2.54], [2.3, 2.22], [2.2, 2.69], [2.3, 3.37], [2.6, 3.24], [2.6, 3.22], [2.6, 3.1]], "moved_with_spin": false, "rise_in_the_cell's_pressure_from_start_to_top_GPa": 1.67, "estimated_change_at_a_relaxed_volume_eV": {"barrier": -0.04}}}, {"hop": 2, "cell": 1, "between_sites_of": "Ta", "barrier_eV": {"PBEsol": 1.94, "RPBE": 1.82}, "end_over_start_eV": {"r²SCAN": 0.11, "PBEsol": 0.44, "RPBE": 0.41}, "substitution_energy_eV": {"r²SCAN": -0.35, "PBEsol": -0.19, "RPBE": -0.42}, "binding_to_the_vacancy_eV": {"r²SCAN": -0.55, "PBEsol": -0.46, "RPBE": -0.55}, "activation_over_the_host's_own_atom_eV": {"PBEsol": 0.59}, "barrier_of_the_host's_own_atom_eV": {"r²SCAN": 1.73, "PBEsol": 1.81, "RPBE": 1.76}, "vacancy's_formation_energy_with_no_guest_eV": {"r²SCAN": 1.15, "PBEsol": 1.38, "RPBE": 0.66}, "log10_of_the_hop's_rate_per_s": {"100 °C": {"r²SCAN": -11.3, "PBEsol": -13.3, "RPBE": -11.7, "spread": 2.0}, "400 °C": {"r²SCAN": -0.3, "PBEsol": -1.4, "RPBE": -0.5, "spread": 1.1}}, "in_r²SCAN": {"with_no_vacancy": {"distance_from_the_site_Å": 0.5, "neighbours": {"N": {"count": 1, "shortest_Å": 2.35, "mean_Å": 2.35}, "Ta": {"count": 9, "shortest_Å": 2.66, "mean_Å": 2.91}}, "charge_e": -1.14, "volume_Å³": 20.5, "moment_μB": 0.0}, "at_the_start": {"neighbours": {"N": {"count": 2, "shortest_Å": 2.22, "mean_Å": 2.31}, "Ta": {"count": 9, "shortest_Å": 2.73, "mean_Å": 2.92}}, "charge_e": -1.02, "volume_Å³": 20.2, "moment_μB": 0.0, "atoms_near": "N 1.10 1.93 0.11; N -2.02 1.01 0.77; Ta -0.82 -2.61 -0.05; Ta 1.77 1.05 1.88; Ta 2.55 0.76 -0.97; Ta 2.10 -1.60 1.11; Ta -0.86 0.21 -2.76; N -0.51 -1.78 -2.31; Ta -2.89 -0.79 0.10; Ta 1.47 -1.66 -2.03; N -1.81 -1.77 1.67; Ta -1.51 0.23 2.62; Ta 0.15 2.66 -1.61; O 1.32 -2.89 -0.39; N -2.80 -0.12 -1.84; Ta -2.76 1.90 -1.15; Ta -0.09 -2.36 2.70"}, "at_the_top": {"neighbours": {"N": {"count": 2, "shortest_Å": 2.18, "mean_Å": 2.22}, "Ta": {"count": 6, "shortest_Å": 2.45, "mean_Å": 3.11}}, "charge_e": -0.62, "volume_Å³": 23.7, "moment_μB": 0.0, "atoms_near": "N 1.13 1.15 -1.47; N -2.19 0.19 -0.52; Ta 2.11 -0.34 1.19; Ta -2.05 -0.89 1.47; N -1.78 -2.66 0.33; Ta 2.50 -0.22 -2.09; Ta 0.45 0.37 3.26; N 1.87 -2.32 1.70; Ta 0.00 1.90 -2.91; Ta -0.07 -3.21 1.36; N -0.64 -1.76 2.96; Ta -2.88 -1.65 -1.22; Ta 1.06 2.81 1.92; N 3.45 0.98 -0.20"}, "moving_most_across_the_top": "the guest", "at_the_end": {"neighbours": {"N": {"count": 1, "shortest_Å": 2.16, "mean_Å": 2.16}, "Ta": {"count": 6, "shortest_Å": 2.58, "mean_Å": 2.8}}, "charge_e": -0.76, "volume_Å³": 20.5, "moment_μB": 0.0}, "jump_Å": 2.74, "neighbours_left_behind": 8, "other_atoms_that_moved_over_1_Å": [], "band": [[0.0, 0.0], [0.2, 0.31], [0.5, 0.71], [0.9, 1.36], [1.5, 1.82], [2.1, 1.23], [2.5, 0.67], [2.6, 0.42], [2.7, 0.29], [2.7, 0.16]], "other_bands'_tops_eV": ["1.82"], "moved_with_spin": false, "rise_in_the_cell's_pressure_from_start_to_top_GPa": 1.03, "estimated_change_at_a_relaxed_volume_eV": {"barrier": 0.0}}}, {"hop": 3, "cell": 2, "between_sites_of": "Ta", "no_barrier": "From both sites the guest relaxed to within 1 Å of one place, so it makes no hop between them.", "no_binding": "The guest's places with and without the vacancy are 1.7 Å apart, so the difference between two sites might count as binding.", "substitution_energy_eV": {"PBEsol": 1.41, "RPBE": 1.01}, "barrier_of_the_host's_own_atom_eV": {"r²SCAN": 0.73, "PBEsol": 0.62, "RPBE": 0.75}, "vacancy's_formation_energy_with_no_guest_eV": {"r²SCAN": 0.76, "PBEsol": 0.92, "RPBE": 0.44}, "in_r²SCAN": {"with_no_vacancy": {"distance_from_the_site_Å": 0.5, "neighbours": {"N": {"count": 2, "shortest_Å": 2.13, "mean_Å": 2.31}, "Ta": {"count": 7, "shortest_Å": 2.54, "mean_Å": 2.77}}, "charge_e": -0.99, "volume_Å³": 19.2, "moment_μB": 0.0}, "at_the_start": {"neighbours": {"N": {"count": 2, "shortest_Å": 2.13, "mean_Å": 2.19}, "Ta": {"count": 6, "shortest_Å": 2.67, "mean_Å": 2.97}}, "charge_e": -0.45, "volume_Å³": 20.1, "moment_μB": 0.0, "atoms_near": "N 0.56 -0.49 1.99; N -1.19 -1.86 -0.42; Ta -1.44 -0.84 -2.08; Ta 0.42 1.42 -2.27; Ta 2.67 0.64 -0.16; N 2.50 -1.34 0.13; O -2.60 1.27 0.46; Ta 0.74 2.85 0.30; O 2.08 0.17 -2.14; N -1.09 2.71 -0.87; N -0.37 2.29 2.09; Ta 1.46 1.20 2.67; N 2.02 2.45 -1.34; Ta 2.26 -1.68 2.06; N -1.55 1.10 -3.03"}}}, {"hop": 4, "cell": 3, "between_sites_of": "Ta", "no_binding": "The guest's places with and without the vacancy are 1.7 Å apart, so the difference between two sites might count as binding.", "doubts": ["Some of these results are doubtful; see the notes after them."], "barrier_eV": {"r²SCAN": 3.7, "PBEsol": 3.35, "RPBE": 3.43}, "end_over_start_eV": {"r²SCAN": 3.34, "PBEsol": 2.89, "RPBE": 3.13}, "substitution_energy_eV": {"r²SCAN": 0.62, "PBEsol": 0.88, "RPBE": 0.7}, "barrier_of_the_host's_own_atom_eV": {"r²SCAN": 1.41, "PBEsol": 1.34, "RPBE": 1.49}, "vacancy's_formation_energy_with_no_guest_eV": {"r²SCAN": -0.07, "PBEsol": 0.82, "RPBE": -0.15}, "log10_of_the_hop's_rate_per_s": {"100 °C": {"r²SCAN": -37.1, "PBEsol": -32.3, "RPBE": -33.5, "spread": 4.8}, "400 °C": {"r²SCAN": -14.6, "PBEsol": -11.9, "RPBE": -12.6, "spread": 2.7}}, "in_r²SCAN": {"with_no_vacancy": {"distance_from_the_site_Å": 0.4, "neighbours": {"N": {"count": 2, "shortest_Å": 2.38, "mean_Å": 2.4}, "Ta": {"count": 8, "shortest_Å": 2.63, "mean_Å": 2.8}}, "charge_e": -1.16, "volume_Å³": 19.8, "moment_μB": 0.0}, "at_the_start": {"neighbours": {"N": {"count": 2, "shortest_Å": 2.15, "mean_Å": 2.32}, "Ta": {"count": 8, "shortest_Å": 2.71, "mean_Å": 3.0}}, "charge_e": -0.95, "volume_Å³": 23.0, "moment_μB": 0.0}, "at_the_top": {"neighbours": {"O": {"count": 1, "shortest_Å": 2.0, "mean_Å": 2.0}, "Ta": {"count": 6, "shortest_Å": 2.46, "mean_Å": 2.76}}, "charge_e": -0.77, "volume_Å³": 20.4, "moment_μB": 0.0, "atoms_near": "O -1.49 0.17 1.32; Ta 2.01 0.45 1.35; Ta 1.01 -2.21 -0.45; Ta -2.55 -0.50 -0.55; Ta -0.72 -0.28 -2.67; Ta 2.15 0.11 -1.76; N 2.20 1.74 -0.36; N -2.01 1.18 -1.67; N -1.15 -2.04 -1.71; N 0.69 1.28 -2.72; N -0.50 -3.10 0.91; N 1.50 -1.90 -2.39; Ta -1.06 0.80 3.13; N 0.01 3.34 0.73; O -0.02 -1.27 3.21"}, "moving_most_across_the_top": "O, 2.0 Å from the guest", "at_the_end": {"neighbours": {"N": {"count": 1, "shortest_Å": 2.49, "mean_Å": 2.49}, "O": {"count": 1, "shortest_Å": 2.06, "mean_Å": 2.06}, "Ta": {"count": 6, "shortest_Å": 2.51, "mean_Å": 2.76}}, "charge_e": -0.63, "volume_Å³": 18.6, "moment_μB": 0.0}, "jump_Å": 2.24, "neighbours_left_behind": 7, "other_atoms_that_moved_over_1_Å": ["O 2.5", "O 2.4"], "band": [[0.0, 0.0], [0.0, 0.14], [0.3, 0.62], [1.0, 0.87], [1.8, 1.55], [2.3, 2.59], [2.4, 3.16], [2.5, 3.57], [2.4, 3.27], [2.3, 3.28], [2.2, 3.17]], "other_bands'_tops_eV": ["3.57"], "moved_with_spin": false, "rise_in_the_cell's_pressure_from_start_to_top_GPa": 1.08, "estimated_change_at_a_relaxed_volume_eV": {"barrier": -0.03}}, "notes_on_the_results": {"doubts": ["The motion across the top is chiefly that of other atoms, so the barrier of the hopping atom's own step may differ.", "At the start, a host atom lies over 1 Å from its place in the hop of the host's own atom.", "At the end, the guest lies over 1 Å from its place in the hop of the host's own atom."]}}], "run_times": ["r²SCAN relaxations and elastic bands in our DFT code, for a hop into a vacancy, 4 runs (111 atoms): 40 to 63 s each on one H200.", "searches for lower electronic states, and single points in r²SCAN, PBEsol and RPBE, in our DFT code, 7 runs (111 to 112 atoms): 1,686 to 7,105 s each on 16 vCPUs (AMD EPYC, Intel Xeon).", "a search for paths on the learned potential PET-MAD-S 1.6, 4 runs (111 atoms): 677 to 868 s each on 4 vCPUs (AMD EPYC).", "r²SCAN relaxations and elastic bands in our DFT code, for a hop into a vacancy, 4 runs (111 atoms): 24 to 261 s each on one H100.", "searches for lower electronic states, and single points in r²SCAN, PBEsol and RPBE, in our DFT code, 8 runs (111 to 112 atoms): 54 to 203 s each on one H100.", "r²SCAN relaxations in our DFT code, of a guest on the host's site, 4 runs (112 atoms): 397 to 1,320 s each on 8 vCPUs (AMD EPYC, Intel Xeon).", "r²SCAN relaxation of an element's crystal in our DFT code, 2 runs (1 atoms): 10 to 21 s each on 8 vCPUs (AMD EPYC).", "PBEsol relaxation of an element's crystal in our DFT code, 2 runs (1 atoms): 7 to 16 s each on 8 vCPUs (AMD EPYC).", "RPBE relaxation of an element's crystal in our DFT code, 2 runs (1 atoms): 7 to 20 s each on 8 vCPUs (AMD EPYC)."]}